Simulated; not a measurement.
{"film": "amorphous In–Zn oxide (In:Zn = 1:5)", "defect": "one H in an oxygen vacancy", "series": "Single H atoms in oxygen vacancies in amorphous In–Zn oxide (In:Zn = 1:5), from site to site", "method": "Plane-wave PAW DFT in our DFT code, at the one k-point (¼, ¼, ¼) and at the film's own fixed lattice. r²SCAN found the structures, with the middle of a smooth cutoff at 330 eV in the searches and then at 540 eV. HSE06, DD-PBE0 and HISS are single points at those structures, at 510 eV. DD-PBE0 has 1/ε∞ = 0.253 of exact exchange, by the film's calculated ε∞, and HISS is a double range-separated hybrid. An even number of electrons was relaxed without spin, and then tested for a lower magnetic state in r²SCAN, but in the hybrids only at saddles with a narrow gap. \"HSE06, relaxed\" is no single point, but has each structure converged again in HSE06. At each charge DFT relaxed starting structures about the site, and for a full shell that stayed there a learned potential proposed more. The lowest form at the site was taken, which needn't be the lowest in the cell. Where hops were searched, it then settled, step by step, into any lower minimum that it reaches with its electrons kept, either over less than 0.2 eV or, if that minimum is no hop away, by a way no higher than its lowest hop. Values are for the settled form unless they say otherwise. Only forms with the H on metal were searched, and a hydroxyl beside trapped electrons may lie lower. Further electrons count as the defect's if a metal within 4.2 Å of the H has a good share of them, so their trap may be a new bond beside it. Some starts at −1 moved metals or an O by 1 to 3 Å to make room for one, and how fast such a form arises is unknown. The learned potential followed up only the first round of those starts, and only where that gave a new or lower form. A formation energy has the Fermi level at the conduction edge, counts O from ½O₂ and H from ½H₂ at rest, and has Kumagai and Oba's correction for a charge's images. A level (q/q′) is the Fermi level at which those charges tie. Levels are counted from the same method's conduction edge in the perfect cell, with its atoms at rest, so a negative one is in the gap and a positive one in the band. That edge is at Γ, from a 2×2×2 mesh. Electrons that spread over more than a quarter of the atoms are the band's, and give no value. Atoms' shares and charges, lengths and harmonic wavenumbers are r²SCAN's. A free energy adds the ideal gas and three modes for each atom that comes or goes, and no other change in the film's vibrations or edges. To see whether the glass itself had relaxed, each full shell's form was undone, with any missing O put back in the best of up to 25 holes. A form one hop away wasn't, and may include such a gain. It's the end of one of the lowest few hops, and others may end lower. In, Ga and Zn count as bonded to O within 2.65, 2.35 and 2.5 Å, and to H within 2.45, 2.2 and 2.25. A bond to O is broken or made if it passes that by 0.15 Å on both sides. Coordinates are in Å from the O, the vacant site, the H or the middle of two H.", "film's_making": "The film is modelled by 6 cubic, periodic and stoichiometric cells of 150 atoms, with no surface and no hydrogen of their own. A learned potential cooled each from a melt, at 30 K/ps from 1,900 to 700 K, at no pressure. Most compositions were cooled more slowly, but those like this one then tend to crystallise. 2 more of this film's cells were dropped for beginning to crystallise. r²SCAN relaxed the cells to zero pressure, though a cube keeps a shear stress of about 1 GPa, and aged them: it put a vacancy (neutral, and +2) or a proton at each O, or a hydride beside each metal atom, relaxed, undid that and relaxed again, and kept any form that was over 0.04 eV lower with no O–O or metal–metal bond. A wider search can still find lower ones. A sputtered or ALD film isn't made so, and its structure may differ.", "known_errors": "At 34 sites r²SCAN's search was repeated with twice the effort and another seed. Of their 60 forms, 49 kept their energy within 0.05 eV. Seven came out lower, by up to 0.4 eV (about 30% of r²SCAN's gap), and four higher, by up to 0.75. Forms in five compositions were relaxed again in cells eight times as large, in r²SCAN at the lower cutoff and with no new search. Some bare vacancies then gave their electrons to the band, and fell by 0.4 to 1.5 eV (30% of r²SCAN's gap or more), so the small cell can hold forms that a film wouldn't. They were all three neutral ones whose filled level lay within 0.3 eV of the conduction edge, three of 13 from there to 0.7, and seven of nine at +1 within 0.6, but none of 13 deeper forms. With electrons kept at the defect, 39 levels moved by 0.05 eV (root mean square; 4% of that gap), and 81 formation energies by 0.06, but 20 others, in which more than five atoms move over 0.5 Å, by 0.18 (15%). At the same structures, 16 r²SCAN levels differed in VASP by 0.04 eV, and 40 formation energies by 0.07 (root mean squares; 3 and 5% of the gap). From each method's conduction edge, 29 levels lay on average 0.57 eV higher in r²SCAN than in the RPA with G₀W₀'s edge, and 0.40 higher in HSE06 (19 and 14% of G₀W₀'s gap). DD-PBE0's and HISS's differed from the RPA's by 2 and 5% of it (root mean squares), though their gaps are 17% wider. Those tests were made before starts that rearrange the film were added at −1. With about twice the starts, that form's energy then stayed within 0.05 eV at 11 of 16 sites, fell at two, by up to 0.7 eV (about half of r²SCAN's gap), and rose at three, by up to 0.5. In cells eight times as large, 20 forms with two electrons trapped beside one H were relaxed again too. Five of the nine whose filled level lay over r²SCAN's conduction edge or within 0.3 eV of it gave them to the band, but none of 11 deeper ones. With their electrons kept, their levels moved by 0.05 eV (root mean square; 3% of r²SCAN's gap). ", "lab_check": "We found no measured thermodynamic level or formation energy of this defect in an amorphous film, so those and their trends with composition are unchecked. In crystalline ZnO, r²SCAN makes H on an O site a shallow donor, as is observed. Five of hydrogen's harmonic wavenumbers in crystalline ZnO and In₂O₃ were 5.3% from measured ones in r²SCAN (root mean square, with the stretches' anharmonicity taken out), which just misses our bar of 5%. This defect's two were 8% low and 5% high. HSE06's gap of amorphous InGaZnO₄ is 21% under measured ones, and DD-PBE0's and HISS's are 8 to 9% over.", "cell": {"atoms": "In12 Zn60 O78", "side_Å": 12.31, "film's_density_g/cm³": 5.92}, "site": "cell 1, site 129 (Zn4), an O that was chosen at random, apart from its cell's others", "that_O_in_the_perfect_film": {"its_metals_(and_how_many_O_each_has)": "Zn at 1.95 Å (4 O), Zn at 1.97 Å (5 O), Zn at 2.00 Å (4 O), Zn at 2.03 Å (4 O)", "Bader_charge_e": -1.25, "electron's_potential_energy_over_the_mean_at_O_eV": -0.26, "atoms_within_3.5_Å_xyz": "O 0.00 0.00 0.00; Zn -0.35 -1.84 0.55; Zn 1.63 -0.55 -0.96; Zn -1.64 0.66 -0.94; Zn 1.16 0.94 1.38; O 2.47 1.54 -0.19; O 1.52 -2.50 -0.13; O -1.91 1.30 1.82; O 1.95 -0.68 2.41; O -1.00 1.81 -2.51; O 1.51 -0.35 -2.89; O -2.12 -2.61 0.40; O -2.71 -0.75 -1.92"}, "cell's_gap_eV": {"r²SCAN": 0.92, "HSE06": 2.04, "DD-PBE0": 2.76, "HISS": 2.92, "HSE06, relaxed": 2.07}, "calculated_static_permittivity_in_the_correction": 12.1, "charges": [{"charge": "+1", "starting_structures": "25", "hydrogen_is": "H on metal", "hydrogen": [{"nearest_O_Å": 2.73, "its_metals": "Zn at 1.66 Å (3 O), Zn at 1.81 Å (3 O)", "Bader_charge_e": -0.45}], "from_the_chosen_site_Å": 0.77, "film's_change": {"furthest_move": "Zn by 1.01 Å", "move_over_0.5_Å": "5 Zn and 1 O", "bonds_broken": "4 Zn–O", "bonds_made": "4 Zn–O"}, "atoms_within_3.5_Å_xyz": "H 0.00 0.00 0.00; Zn -1.25 0.92 -0.60; Zn 0.07 -1.81 0.09; Zn 2.32 0.03 -0.24; O 2.02 -1.79 0.41; O -2.39 -0.49 -1.49; O -1.65 -2.31 0.80; O 1.99 0.03 -2.19; O -0.53 2.14 -2.04; O -1.37 1.62 2.28; O 2.44 1.91 0.44; O 0.28 -2.92 -1.64; Zn 0.65 1.04 -3.18; Zn 2.03 1.46 2.31; Zn -1.46 -1.60 -2.67; O -2.88 1.91 -0.16", "H's_wavenumbers_cm⁻¹": [1448, 851, 568], "formation_energy_eV": {"r²SCAN": 2.71, "HSE06": 2.75, "DD-PBE0": 3.07, "HISS": 3.22, "HSE06, relaxed": 2.77}, "of_which_the_images'_correction_in_r²SCAN_eV": 0.13, "to_add_for_a_free_energy_eV": {"note": "Those two gases can't be in equilibrium together. In H₂, water sets a far lower potential for O, which wasn't calculated."}}, {"charge": "0", "starting_structures": "5, of which 5 gave electrons to the conduction band", "no_form": "r²SCAN found none here, and the hybrids weren't tried."}, {"charge": "−1", "starting_structures": "64, of which 42 gave electrons to the conduction band, 3 trapped their charge elsewhere in the film and 1 went to another place or bonding", "hydrogen_is": "H on metal", "hydrogen": [{"nearest_O_Å": 2.778, "its_metals": "Zn at 1.63 Å (3 O), Zn at 1.78 Å (2 O)", "Bader_charge_e": -0.41}], "trapped_electrons": {"of_the_highest_filled_level": "Zn with 2 O has 13% (and gains 0.52 e), Zn with 2 O has 10% (and gains 0.44 e), Zn with 3 O has 10% (and gains 0.31 e)", "closest_of_those_metals": "Zn–Zn at 2.42 Å, against 2.81 in the perfect film"}, "from_the_chosen_site_Å": 0.71, "film's_change": {"furthest_move": "O by 1.55 Å", "move_over_0.5_Å": "3 O and 3 Zn", "bonds_broken": "5 Zn–O", "bonds_made": "4 Zn–O"}, "atoms_within_3.5_Å_xyz": "H 0.00 0.00 0.00; Zn -1.17 0.72 -0.87; Zn 0.22 -1.55 0.85; Zn 2.10 -0.93 -0.55; O -1.22 1.43 2.05; O -1.51 -2.42 0.61; O -2.18 -0.66 -1.88; O -0.41 1.92 -2.29; O 2.26 0.32 -2.04; O -2.78 1.70 -0.37; Zn 2.44 1.22 2.02; Zn -1.68 2.88 0.86", "H's_wavenumbers_cm⁻¹": [1524, 764, 468], "trapped_electrons'_Kohn–Sham_level_eV": {"r²SCAN": 0.03, "HSE06": -0.63, "DD-PBE0": -1.32, "HISS": -1.16, "HSE06, relaxed": -0.59}, "formation_energy_eV": {"r²SCAN": 5.68, "HSE06": 5.48, "DD-PBE0": 5.17, "HISS": 5.54, "HSE06, relaxed": 5.44}, "of_which_the_images'_correction_in_r²SCAN_eV": 0.06, "to_add_for_a_free_energy_eV": {"note": "Those two gases can't be in equilibrium together. In H₂, water sets a far lower potential for O, which wasn't calculated."}}], "level_(+1/−1)_from_the_conduction_edge_eV": {"r²SCAN": 1.48, "HSE06": 1.36, "DD-PBE0": 1.05, "HISS": 1.16, "HSE06, relaxed": 1.33}, "stable_charge_at_the_conduction_edge,_before_any_hop": {"r²SCAN": "+1", "HSE06": "+1", "DD-PBE0": "+1", "HISS": "+1", "HSE06, relaxed": "+1"}, "those_methods_agree_on_it": true, "formation_energy_of_this_site's_vacancy_with_no_H,_before_any_settling_elsewhere,_by_charge_eV": {"+2": {"r²SCAN": 3.21, "HSE06": 3.46, "DD-PBE0": 4.1, "HISS": 4.33, "HSE06, relaxed": 3.49}, "0": {"r²SCAN": 3.78, "HSE06": 3.66, "DD-PBE0": 3.67, "HISS": 4.07, "HSE06, relaxed": 3.65}}, "energy_of_filling_it_from_H₂,_for_each_H,_with_electrons_at_the_conduction_edge_eV": {"from charge 0 to +1": {"r²SCAN": -1.06, "HSE06": -0.91, "DD-PBE0": -0.61, "HISS": -0.85, "HSE06, relaxed": -0.88}, "from charge +2 to +1": {"r²SCAN": -0.49, "HSE06": -0.71, "DD-PBE0": -1.03, "HISS": -1.11, "HSE06, relaxed": -0.72}}, "notes": ["At charge +1, the film doesn't go back once the defect is undone, but in r²SCAN stays 0.11 eV over where it began.", "At charge −1, in r²SCAN, the highest filled level lies over the conduction edge or within 0.3 eV of it, so in a larger cell the band may take its electrons.", "At charge −1, a start in which the vacancy or its H went to another place or bonding lay 1.1 eV lower in the search."], "note_on_the_runs": "A run of rough relaxations has up to four, with the time of all and the steps of the longest.", "run_times": ["rough r²SCAN relaxations of a search, in our DFT code, 44 runs (150 atoms): 92 to 2,612 s each on 4 vCPUs (AMD EPYC, Intel Xeon).", "relaxations with a learned potential, and not DFT, 2 runs (150 atoms): 4 to 5 s each on one shared H100.", "r²SCAN relaxation and single point, in our DFT code, 3 runs (150 atoms): 165 to 176 s each on 8 vCPUs (AMD EPYC, Intel Xeon).", "single points in HSE06, DD-PBE0, HISS, with the search for lower states, in our DFT code, 2 runs (150 atoms): 38 to 46 s each on one H100.", "HSE06 relaxation and single point, in our DFT code, 2 runs (150 atoms): 21 to 25 s each on one H100.", "r²SCAN force constants by finite differences, in our DFT code, 3 runs (150 atoms): 148 to 182 s each on 8 vCPUs (AMD EPYC, Intel Xeon).", "the molecule O₂ in each method, in our DFT code (2 atoms): 44 s on one H200.", "the molecule H₂ in each method, in our DFT code (2 atoms): 64 s on one H200.", "rough r²SCAN relaxations of a search, in our DFT code (150 atoms): 7 s on one H200.", "r²SCAN relaxation and single point, in our DFT code (150 atoms): 10 s on one H200.", "single points in HSE06, DD-PBE0, HISS, with the search for lower states, in our DFT code (150 atoms): 33 s on one H200.", "HSE06 relaxation and single point, in our DFT code (150 atoms): 16 s on one H200.", "single points in r²SCAN, HSE06, DD-PBE0, HISS, with the search for lower states, in our DFT code (150 atoms): 91 s on one H200.", "single points in HSE06, with the search for lower states, in our DFT code (150 atoms): 30 s on one H200."]}